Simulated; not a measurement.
{"material": "amorphous Hf₈₅Sc₈Si₇ oxynitride with 12% N", "family": "amorphous high-κ oxides", "design": {"base": "Hf", "second": "Si", "second_percent": 7, "third": "Sc", "third_percent": 8, "fourth": null, "fourth_percent": 0, "nitrogen": 12}, "nominal_atomic_percent": {"Hf": 29.83, "N": 7.79, "O": 57.11, "Sc": 2.81, "Si": 2.46}, "method": "One cell of this glass, which learned potentials quenched from the melt and DFT then relaxed. One cell's values scatter about the glass's. Springs kept the hot anions from pairing. So fast a quench leaves more disorder than a real glass has, and the composition may really crystallise or unmix. VASP then calculated the cells in r²SCAN+rVV10 at one k-point, without spin. A cell counts as relaxed if no force is over 0.15 eV/Å. A learned potential proposes how the ions follow a strain or a field, and directions in which it slides are pinned. That can leave one cell's modulus a fifth too high. The moduli are Voigt's averages, an upper bound. Neighbours are counted within 1.32 times the cation's usual distance to its three nearest anions, and their means are over the cations. The mean bond length averages each kind of bond's median. The formation energy is from the elements' crystals and molecules, whose runs had their own cutoff and k-meshes, with no correction. The electrons' responses are plain r²SCAN's. The spectrum is of independent electrons on a finer mesh, with the empty bands raised by HSE06's shift. Tauc's line is fitted where α is 30,000 to 200,000 per cm, and no gap is given where it ends well below the cells' lowest transitions. The index is at 633 nm, from ε∞ in a finite field, with that spectrum's dispersion.", "check_against_measurements": {"summary": "Against measurements on dense films and bulk glasses of oxides and oxynitrides, this method's mean error, and its root-mean-square error in a change, were: density 1% low and 5% (45 cases); Young's modulus 18% low and 21% (29 cases); index 1% high and 3% (34 cases); dielectric constant κ 3% low and 37% (76 cases); Tauc gap 13% low and 23% (31 cases, and 1 with no value). Over amorphous materials of all sorts, they were 1% high and 2% for 50 bond lengths, and 1% high and 13% for 53 coordination numbers. No formation energy or thermal conductivity was compared.", "properties": {"density": {"bar": "met", "least_change_taken_as_resolved": "12%"}, "Young's modulus": {"bar": "missed, with an error in a change of 21% (23% among films), against a bar of 11% and 64% for predicting no change", "least_change_taken_as_resolved": "26%"}, "refractive index": {"bar": "missed, with an error in a change of 4.1% among films, against a bar of 3.5% and 19% for predicting no change", "least_change_taken_as_resolved": "7%"}, "dielectric constant κ": {"bar": "missed, with an error in a change of 37% (45% among films), against a bar of 15% and 90% for predicting no change", "least_change_taken_as_resolved": "57%"}, "Tauc gap": {"bar": "missed, with an error in a change of 23%, against a bar of 9% and 39% for predicting no change", "least_change_taken_as_resolved": "26%"}, "mean bond length": {"bar": "missed, with an error in a change of 2.7% among films, against a bar of 2% and 22% for predicting no change", "least_change_taken_as_resolved": "4%"}, "mean coordination number": {"bar": "missed, with an error in a change of 13% (15% among films), against a bar of 10% and 69% for predicting no change", "least_change_taken_as_resolved": "17%"}}}, "atoms_in_the_cell": {"Hf": 30, "N": 8, "O": 57, "Sc": 2, "Si": 3}, "density_g_per_cm3": 8.962, "youngs_modulus_gpa": 166.511, "mean_coordination": 6.171, "mean_bond_length_angstrom": 2.091, "formation_energy_ev_per_atom": -3.419, "static_dielectric_constant": 18.564, "refractive_index": 2.147, "tauc_gap_ev": 4.624, "bulk_modulus_gpa": 155.673, "shear_modulus_gpa": 62.99, "electronic_dielectric_constant": 4.455, "hse06_gap_between_levels_at_gamma_ev": 4.392, "failures": [], "structure_from_the_learned_potential": {"cubic_cell_side_angstrom": 10.694, "positions_angstrom": {"Hf": [[4.665, 6.563, 3.558], [6.544, 10.259, 10.205], [8.426, 1.878, 8.076], [3.323, 0.733, 10.039], [3.725, 3.749, 1.34], [3.893, 8.62, 8.49], [5.681, 3.97, 9.334], [2.449, 5.961, 9.838], [5.363, 6.914, 0.371], [2.915, 3.035, 7.419], [9.834, 8.613, 9.287], [9.869, 5.996, 4.867], [3.896, 6.034, 6.572], [1.217, 9.096, 1.122], [9.182, 5.041, 8.16], [9.627, 9.312, 6.086], [0.999, 1.0, 3.763], [7.011, 7.244, 8.13], [4.021, 1.703, 4.382], [8.197, 8.966, 2.419], [1.976, 4.614, 4.135], [2.03, 8.636, 4.711], [9.567, 0.64, 0.731], [10.603, 6.122, 1.286], [8.678, 3.596, 0.466], [6.385, 1.778, 1.955], [6.747, 3.999, 5.746], [0.909, 3.028, 10.152], [7.478, 0.442, 4.605], [4.425, 9.618, 2.41]], "N": [[5.302, 7.787, 6.983], [4.173, 5.184, 10.633], [8.749, 5.461, 1.446], [4.788, 8.525, 4.22], [9.135, 3.347, 6.818], [8.173, 0.27, 2.518], [2.256, 2.617, 3.743], [8.034, 5.289, 4.3]], "O": [[2.951, 10.608, 3.798], [10.091, 6.116, 6.818], [10.153, 4.551, 9.969], [6.212, 5.924, 2.262], [1.876, 4.259, 8.796], [1.854, 1.667, 8.874], [10.292, 2.545, 1.144], [9.945, 8.105, 1.759], [0.075, 7.916, 5.007], [3.32, 9.233, 6.358], [0.152, 10.08, 10.406], [7.721, 1.558, 0.32], [8.239, 9.058, 4.462], [2.941, 10.099, 0.936], [4.844, 2.821, 5.824], [9.886, 1.8, 9.487], [2.839, 6.684, 4.847], [4.33, 2.306, 8.86], [0.151, 4.234, 5.029], [7.815, 3.675, 9.344], [3.616, 7.672, 10.203], [4.813, 10.46, 8.955], [6.416, 5.892, 9.618], [6.412, 8.801, 1.506], [1.906, 8.371, 2.813], [0.81, 10.318, 5.338], [0.822, 7.402, 10.476], [7.152, 2.352, 4.63], [5.325, 5.429, 5.151], [3.413, 5.125, 2.809], [7.476, 3.502, 2.209], [7.373, 5.49, 7.198], [5.594, 0.427, 3.43], [10.069, 1.864, 4.515], [5.838, 10.405, 5.939], [2.615, 4.488, 6.032], [8.887, 6.833, 9.243], [6.598, 2.8, 7.511], [6.001, 8.362, 9.6], [2.711, 6.928, 7.961], [4.8, 2.771, 2.828], [8.403, 8.629, 7.572], [8.463, 9.614, 10.511], [2.553, 2.299, 0.543], [8.694, 0.453, 6.31], [4.209, 7.632, 1.897], [5.213, 0.409, 0.818], [2.434, 9.933, 8.903], [1.549, 4.829, 0.705], [0.953, 2.23, 6.59], [3.3, 1.143, 6.573], [7.089, 0.467, 8.521], [0.357, 0.045, 2.14], [5.51, 3.049, 0.448], [0.109, 9.443, 7.732], [4.448, 4.631, 7.834], [0.481, 5.805, 3.181]], "Sc": [[1.601, 0.23, 7.307], [5.362, 1.184, 7.401]], "Si": [[10.367, 2.853, 5.786], [4.935, 9.013, 5.811], [7.626, 5.102, 2.679]]}}, "structure_relaxed_by_dft": {"cubic_cell_side_angstrom": 10.668, "positions_angstrom": {"Hf": [[4.653, 6.543, 3.545], [6.534, 10.243, 10.193], [8.39, 1.883, 8.069], [3.322, 0.74, 10.021], [3.724, 3.731, 1.36], [3.883, 8.602, 8.482], [5.655, 3.971, 9.322], [2.457, 5.938, 9.802], [5.361, 6.902, 0.374], [2.903, 3.031, 7.382], [9.827, 8.585, 9.257], [9.846, 5.989, 4.831], [3.867, 6.022, 6.547], [1.226, 9.068, 1.097], [9.164, 5.032, 8.149], [9.613, 9.292, 6.065], [1.002, 0.994, 3.745], [6.998, 7.235, 8.127], [4.036, 1.685, 4.387], [8.192, 8.932, 2.376], [1.955, 4.61, 4.121], [2.03, 8.624, 4.701], [9.559, 0.636, 0.723], [10.578, 6.094, 1.249], [8.659, 3.572, 0.464], [6.383, 1.771, 1.965], [6.729, 3.995, 5.753], [0.923, 3.023, 10.131], [7.475, 0.435, 4.584], [4.397, 9.592, 2.408]], "N": [[5.29, 7.774, 6.969], [4.181, 5.152, 10.599], [8.717, 5.455, 1.439], [4.746, 8.506, 4.214], [9.072, 3.344, 6.774], [8.137, 0.267, 2.497], [2.266, 2.614, 3.744], [7.997, 5.277, 4.301]], "O": [[2.931, 10.6, 3.814], [10.073, 6.09, 6.79], [10.137, 4.568, 9.981], [6.189, 5.897, 2.25], [1.857, 4.248, 8.757], [1.847, 1.661, 8.847], [10.279, 2.537, 1.153], [9.954, 8.076, 1.746], [0.082, 7.895, 4.982], [3.293, 9.2, 6.36], [0.157, 10.063, 10.356], [7.708, 1.548, 0.305], [8.229, 9.037, 4.428], [2.935, 10.1, 0.937], [4.801, 2.831, 5.857], [9.868, 1.822, 9.471], [2.821, 6.669, 4.825], [4.315, 2.306, 8.843], [0.131, 4.218, 4.997], [7.809, 3.673, 9.311], [3.605, 7.648, 10.196], [4.806, 10.438, 8.945], [6.418, 5.883, 9.606], [6.391, 8.77, 1.495], [1.942, 8.38, 2.793], [0.792, 10.296, 5.323], [0.822, 7.38, 10.417], [7.084, 2.339, 4.611], [5.315, 5.429, 5.148], [3.406, 5.111, 2.805], [7.473, 3.489, 2.203], [7.348, 5.482, 7.195], [5.575, 0.412, 3.427], [10.023, 1.847, 4.478], [5.801, 10.39, 5.922], [2.582, 4.49, 6.019], [8.867, 6.809, 9.226], [6.575, 2.784, 7.506], [5.982, 8.348, 9.58], [2.709, 6.918, 7.947], [4.808, 2.766, 2.842], [8.403, 8.605, 7.563], [8.448, 9.564, 10.519], [2.549, 2.292, 0.546], [8.677, 0.449, 6.296], [4.204, 7.615, 1.897], [5.2, 0.41, 0.824], [2.429, 9.913, 8.896], [1.573, 4.812, 0.7], [0.931, 2.221, 6.569], [3.292, 1.129, 6.554], [7.086, 0.444, 8.496], [0.356, 0.031, 2.123], [5.512, 3.033, 0.452], [0.134, 9.4, 7.702], [4.426, 4.633, 7.82], [0.471, 5.791, 3.155]], "Sc": [[1.596, 0.227, 7.294], [5.341, 1.177, 7.392]], "Si": [[10.316, 2.84, 5.755], [4.911, 8.989, 5.8], [7.609, 5.086, 2.672]]}}, "run_times": ["melt and quench on the learned potential PET-MAD-S 1.6 (with VASP's single points, to correct its pressure), 6 runs (97 to 102 atoms): 6,273 to 10,234 s each on 4 vCPUs (AMD EPYC).", "r²SCAN+rVV10 relaxation in VASP, 6 runs (97 to 102 atoms): 388 to 1,663 s each on 16 vCPUs (AMD EPYC, Intel Xeon).", "r²SCAN response to a field in VASP, 4 runs (97 to 102 atoms): 2,013 to 4,810 s each on 16 vCPUs (AMD EPYC).", "r²SCAN+rVV10 force constants in VASP, 4 runs (97 to 102 atoms): 610 to 2,033 s each on 16 vCPUs (AMD EPYC, Intel Xeon).", "r²SCAN+rVV10 elastic constants in VASP, 6 runs (97 to 102 atoms): 929 to 1,859 s each on 16 vCPUs (AMD EPYC, Intel Xeon).", "HSE06 levels in VASP, 4 runs (97 to 102 atoms): 282 to 388 s each on 16 vCPUs (AMD EPYC).", "r²SCAN optical spectrum in VASP, 4 runs (97 to 102 atoms): 679 to 1,154 s each on 16 vCPUs (AMD EPYC, Intel Xeon)."]}